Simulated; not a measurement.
{"formula": "Li3DySb2", "space_group": "P-3m1", "property": "point defect", "of": {"defect": "Te on Sb's site"}, "method": {"name": "HSE06 supercell at one k-point, with the atoms held where r²SCAN left them after a search in PBEsol, and corrected for its size", "program": "VASP 6.6.1, with our DFT code for the band gap and the permittivities, and pydefect 0.10.1 for the correction", "known_error": "Twenty donors' levels were 0.13 eV from measured ones on average, but the eight deeper than 0.1 eV were 0.3 off and the worst 1.2; those tests had no host whose gap r²SCAN closes."}, "notes": ["Charges from +1 to −1 were calculated, in a supercell of 54 atoms whose images lie 10.6 Å apart. There, at one mean-value k-point, away from Γ, VASP relaxed ten defect structures with PBEsol, and then, with r²SCAN, the best at each charge that the defect held. A relaxation stops, often at its first step in the second functional, once it is predicted to gain under 4 meV more in the first or 8 meV in the second, and that gain is counted. One that runs out of steps may have up to 50 meV left. The size correction (after Kumagai and Oba) uses a static permittivity of 24 to 28 by axis, from our DFT code's perturbation theory with r²SCAN. That functional gives this crystal next to no gap, so the permittivity is a rough one, from a coarse k-mesh that avoids the points of high symmetry.", "A shallow level's depth isn't the hybrid's own, since the model takes its mass and permittivity from the study in r²SCAN.", "The remaining notes are on the crystal's structure and ground state.", "Dy is calculated as trivalent, with its 4f electrons held in the core, so their moment and levels are left out. Its PAW file is pslibrary's, regenerated with an added f projector that was set by agreement with VASP.", "The ground state's values with spin–orbit coupling are our DFT code's without it, plus the changes that VASP finds in r²SCAN, since our DFT code can't add it with our PAW files that hold 4f electrons in the core."], "caution": "Some of these results are doubtful; see the notes after them.", "structure": {"cell": {"a": 4.527, "c": 7.172}, "sites": [["Li", "1a", 0, 0, 0], ["Li", "2d", "1/3", "2/3", 0.1475], ["Dy", "1b", 0, 0, 0.5], ["Sb", "2d", "1/3", "2/3", 0.7479]], "relaxed_in": "r²SCAN", "starting_structure": "a calculated one from the Materials Project"}, "values": {"host_band_gap_eV": 0.12, "stable_charges": [1, 0], "transition_levels": [{"charges": "+1/0", "above_valence_band_eV": 0.12, "below_conduction_band_eV": 0.0, "kind": "shallow donor"}]}, "ground_state": {"method": "r²SCAN", "program": "our DFT code", "energy_above_hull_meV_per_atom": 0, "magnetic_order_without_4f_moments": "none"}, "notes_on_the_results": {"notes": ["VASP then ran HSE06 on two of the defect's structures and on the perfect cell, with the atoms held. Those are the states that were stable in r²SCAN or might become so, and the hybrid hasn't tested any other charge. The valence-band top is the perfect cell's highest level, moved by r²SCAN's step from its k-point to the true top, and the gap of 0.1 eV is HSE06's by our DFT code. Spin–orbit coupling is left out, and may narrow that gap by up to a few tenths of an eV. The 4f electrons of Dy are held in the core, so any band edge, level or trapping that they would bring is left out.", "As the Fermi level rises through the gap, the defect's charge goes from +1 to 0. (+1/0) is shallow: no deeper state of its electron was found, and a hydrogen-like model with a calculated band mass of 0.32 free-electron masses binds it by under 0.01 eV. No negative state was found to be stable in the gap.", "Counting from the valence-band top, the study from r²SCAN's energies, in the same gap, has (+1/0) shallow, under 0.01 eV from the conduction-band bottom by a hydrogen-like model.", "At a charge of +1, it has 7 Li at 2.74 to 3.28 Å and 3 Dy at 3.22 to 3.26 Å, where Sb had 7 Li at 2.72 to 3.18 Å and 3 Dy at 3.16 Å.", "In HSE06 some of the charge is in a band at a charge of 0, so that state is left out.", "At a charge of −1 the extra electrons spread widely from each of the search's usual starting structures that settled in PBEsol, whose conduction band lies too low. So four distorted starting structures were relaxed again at a k-point where that band lies 0.10 eV higher. None gave a settled structure with those electrons localised in the gap. A DX centre isn't ruled out.", "These further numbers aren't settled. A state at a charge of 0 isn't counted, since some of the charge is in a band. If it is counted, then by HSE06's own states, at +1 and 0, (+1/0) lies 0.15 eV inside the conduction band. The energy of so spread an electron depends on the cell. At its one k-point, the perfect crystal's lowest empty level lies 0.40 eV above the conduction-band bottom, and the electron gains up to 0.11 eV by exchange with itself.", "With so narrow a gap in r²SCAN the bands are far from parabolic, so the band mass is rough, and so is a shallow level's depth. Only the nearest neighbours are listed, so longer bonds may be left out.", "In r²SCAN the crystal's bands meet or nearly do, so its step to the valence-band top is rough.", "The remaining notes are on the crystal's structure and ground state.", "The ground state's bands, in r²SCAN, touch or overlap only slightly, and that functional can close a real gap."]}, "run_times": {"this_property": ["Our DFT code, r²SCAN single point, 2 runs (6 atoms): 6 s (100 k-points) and 8 s (384 k-points) on 4 vCPUs (AMD EPYC).", "Our DFT code, HSE06 single point with band energies (6 atoms, 144 k-points, bands at 1 k-point): 38 s on 16 vCPUs (AMD EPYC).", "Our DFT code, r²SCAN single point with band energies (6 atoms, 196 k-points, bands at 4 k-points): 7 s on 4 vCPUs (AMD EPYC).", "Our DFT code, r²SCAN DFPT permittivity and Born charges with their ground state (6 atoms, 75 k-points): 1.8 min on 4 vCPUs (AMD EPYC).", "Our DFT code, r²SCAN DFPT Γ-point phonons with their ground state (6 atoms, 75 k-points): 4.2 min on 4 vCPUs (AMD EPYC).", "pydefect, finite-size charge corrections, 10 runs: 2 to 3 s each on 4 vCPUs, summing to 24 s.", "Its runs, timed or not, include those on the perfect crystal, and the semilocal search for the defect's structures."]}}